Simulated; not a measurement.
{"formula": "Mg2ZnP2", "space_group": "P3m1", "property": "dielectric response", "method": {"name": "r²SCAN perturbation theory, at 0 K", "program": "dft", "known_error": "In our tests against measurements, in r²SCAN, electronic permittivities of main-group and closed-shell compounds were typically 4% too high (65 crystals), and static ones from 20 to 40 were 16% off (20, mostly measured at room temperature)."}, "notes": ["In our tests on crystals that have gaps under 1.5 eV and no Pb or Bi, the electronic permittivity was up to 40% off.", "The indices and the reflectance, at normal incidence, hold well below the gap and above the vibrations, and the polarisability is by Clausius and Mossotti's relation. A single permittivity is a mean over directions, and the single index and the reflectance follow from the mean electronic permittivity. The principal indices are listed lowest first, and the birefringence is their spread.", "Tensors have x along a and y in the plane of a and b, and a Born tensor is that of the atom at its site's listed position, with a row for each direction of the field. An element's sites are numbered in the structure's order.", "The listed frequencies are harmonic, at Γ and transverse, with each degenerate set given once. Stability away from Γ wasn't calculated.", "The static permittivity is for a cell that keeps its shape, so it leaves out any part from a piezoelectric strain.", "The remaining notes are on the crystal's structure and ground state.", "The gap in r²SCAN is typically 20 to 30% too narrow, by our tests."], "caution": "Some of these results are doubtful; see the notes after them.", "structure": {"cell": {"a": 4.015, "c": 6.551}, "sites": [["Mg", "1a", 0, 0, 0], ["Mg", "1b", "1/3", "2/3", 0.3596], ["Zn", "1c", "2/3", "1/3", 0.7272], ["P", "1a", 0, 0, 0.6099], ["P", "1c", "2/3", "1/3", 0.1335]], "relaxed_in": "r²SCAN", "starting_structure": "a calculated one from the Materials Project"}, "values": {"static_permittivity": 23.7, "electronic_permittivity": 9.3, "ionic_permittivity": 14.4, "refractive_index": 3.05, "principal_refractive_indices": [3.025, 3.025, 3.097], "birefringence": 0.073, "reflectance_below_the_gap": 0.256, "electronic_polarisability_Å3_per_formula_unit": 16.0, "static_permittivity_tensor": [[22.5, 0, 0], [0, 22.5, 0], [0, 0, 26.1]], "electronic_permittivity_tensor": [[9.15, 0, 0], [0, 9.15, 0], [0, 0, 9.59]], "born_charges_e": [{"site": "Mg1", "mean": 1.67, "tensor": [[1.72, 0, 0], [0, 1.72, 0], [0, 0, 1.55]]}, {"site": "Mg2", "mean": 2.78, "tensor": [[2.66, 0, 0], [0, 2.66, 0], [0, 0, 3.02]]}, {"site": "Zn", "mean": 1.87, "tensor": [[1.94, 0, 0], [0, 1.94, 0], [0, 0, 1.74]]}, {"site": "P1", "mean": -3.29, "tensor": [[-3.41, 0, 0], [0, -3.41, 0], [0, 0, -3.03]]}, {"site": "P2", "mean": -3.03, "tensor": [[-2.91, 0, 0], [0, -2.91, 0], [0, 0, -3.27]]}], "infrared_active_frequencies_cm-1": [121, 141, 175, 228, 235, 279, 344, 363], "permittivity_that_each_adds": [2.36, 2.71, 2.97, 2.64, 2.5, 0.0, 0.14, 1.05], "other_optical_frequencies_cm-1": [], "highest_polar_longitudinal_frequency_cm-1": 408}, "ground_state": {"method": "r²SCAN", "program": "dft", "energy_above_hull_meV_per_atom": 15, "magnetic_order": "none"}, "notes_on_the_results": {"notes": ["The k-mesh may be coarse for the vibrations. It wasn't refined further, since a small error in their forces would change the static permittivity by under 4%.", "Of the 14.4 that the ions add to the mean permittivity, 2.97 comes from the vibration at 175 cm⁻¹ (kinetic energy 74% Mg and 23% P), 2.71 from that at 141 cm⁻¹ (56% Zn and 35% P) and 2.64 from that at 228 cm⁻¹ (74% Mg and 19% P). The lowest vibration that adds 0.1 or more is at 121 cm⁻¹ (43% Mg, 30% Zn and 27% P), and adds 2.36. The polar vibrations' mean frequency, weighted by what each adds and taken over inverse squares, is 170 cm⁻¹.", "The lowest optical vibration's kinetic energy is 43% Mg, 30% Zn and 27% P, and the highest one's 55% Mg and 45% P."]}, "run_times": {"this_property": ["r²SCAN DFPT Γ-point phonons, permittivity and Born charges with their ground state (5 atoms, 196 k-points, 600-point k-mesh for the density and further k-points of its own for the field's response): 52 s on 4 vCPUs (AMD EPYC 9R45)."]}}